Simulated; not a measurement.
{"what": "The passage of one Cr atom through monolayer 1H-WS₂ with two neighbouring empty S columns.", "series": ["Metals through monolayer 1H-WS₂ with two neighbouring empty S columns (the metal changes)", "Cr through openings in monolayer 1H-WS₂ (the opening changes)"], "method": "Plane-wave PAW DFT in our DFT code, with a smooth cutoff about 480 eV, Gaussian smearing of 0.01 eV, a dipole correction and a search for lower electronic states at each minimum and top. Structures, and every value that names no other method, are from r²SCAN+rVV10 on Γ alone, at its own lattice constant. The values of HSE06+rVV10, rev-vdW-DF2, RPBE are single points at those structures, and not their own minima or saddles. HSE06's rVV10 has our DFT code's own fitted damping. RPBE has no dispersion. Each value under energies includes the change that r²SCAN+rVV10 gave on a Γ-centred 3×3 k-mesh. The periodic cell is neutral, with one guest, and the sheet free-standing, with no substrate, metal film or field. Energies are static, with no zero-point or thermal terms, and with collinear spin and no spin–orbit coupling.", "search": "The learned potential PET-MAD-S 1.6 proposed the structures: it dropped the atom on up to ten spots of each face (or of one, where they're alike) and put it at 16 random places in the sheet, all within 3.0 Å of the defect's middle, and relaxed 14 ways through, of which 2 had their minima relaxed in DFT. The minima and tops given here were then relaxed in r²SCAN+rVV10, with every atom free and the cell fixed, the tops by a climbing elastic band. The atom was also dropped into the widest channel, and straight over the potential's best landing, in r²SCAN+rVV10 itself. The path is the lowest over all those hops, which may be joined through copies by symmetry. Hops that looked far lower than the highest weren't climbed. No path was tried on which the atom stays behind in place of one of the sheet's, so a lower route may exist. Bands were split at their relaxed dips, which then count as stops.", "lab_check": "The barriers are unchecked, as we found no measured one for a metal's passage through a known opening. Against related measurements, mostly on supported sheets or bulk crystals, r²SCAN+rVV10 missed two of our marks. Taking a top under the free atom's energy plus 0.3 eV as passable, it gave 4 of 5 reported outcomes (3 of them inferred with DFT's help), but not the only one that was blocked, Au at bilayer silica. For K on graphene it gave a binding 46% (0.46 eV) stronger, and a height just over 7% lower, than those on graphite, against marks of 25% and 7%. It met our marks on 6 bond lengths in graphene's holes (1.2% off on average; 4 are EXAFS fits of N-doped carbon powders) and on adatoms' sites and magnetism (5 of 6 right, but not Co's site).", "known_errors": "The search can miss a lower path or minimum. A second one, with other random starts and twice the effort, moved 5 of 58 random cases' barriers by over 0.1 eV: one down by 0.4 eV (53%), and four up by 8 to 14%. Another learned potential led DFT to a barrier over 0.1 eV lower in 2 of 27 (by 4 to 5%), and to such a deeper minimum in 1 of 28 (by 7% of its binding). Cells about twice as large moved 10 barriers by 0.05 eV on average (1.5% of their mean, but 45% of the smallest), and their binding energies by up to 7%, though the cases that depend most on the k-mesh weren't among them. In 4 cases VASP, on the same structures, differed by up to 0.02 eV in the barrier (at most 8%) and up to 0.13 eV in the binding energy (29% of that one).", "definitions": "A minimum counts if the guest has pulled none of the sheet's atoms from its place and lies within 3.8 Å of the defect's axis, or else only where no other was found. A landing is the lowest such one that an atom dropped from that side relaxed into, which can lie within the sheet, or at which the proposed paths stopped at over 2.1 Å from the middle on that side, if the way from there has the same top. A barrier is the path's top over that landing, so it leaves out the energy to get away again afterwards. The binding energy is the free atom's and the empty sheet's, less that of the deepest minimum that counts, which needn't lie on the path. A height is over the sheet's middle plane, as that lies about the atom. The solid metal is antiferromagnetic bcc Cr.", "empty_sheet": {"cell": "W27S50", "unstrained_lattice_constant_A": 3.17, "faces_are_alike": true, "widest_straight_channel_radius_to_the_nuclei_A": 1.65, "cell_moment_muB": {"r²SCAN+rVV10": 0.0, "HSE06+rVV10": 0.0, "rev-vdW-DF2": 0.0, "RPBE": 0.0}, "highest_filled_and_lowest_empty_level_from_the_upper_vacuum_eV": {"r²SCAN+rVV10": [-5.85, -5.03], "HSE06+rVV10": [-6.12, -4.89]}, "about": "This is the lowest form that was found from starts near the plain cut. One whose atoms have hopped to other sites could be lower.", "largest_move_as_the_opening_relaxed_A": 0.28}, "free_atom_moment_muB": {"r²SCAN+rVV10": 6.0, "HSE06+rVV10": 6.0, "rev-vdW-DF2": 6.0, "RPBE": 6.0}, "outcome": "In r²SCAN+rVV10 the cell's moment is 4 μB at the upper landing and 2 at the top, so the barrier assumes that the spin changes freely on the way.", "energies": {"barrier_from_above_eV": {"r²SCAN+rVV10": 2.4, "HSE06+rVV10": 3.09, "rev-vdW-DF2": 1.77, "RPBE": 2.21}, "binding_energy_eV": {"r²SCAN+rVV10": 2.89, "HSE06+rVV10": 2.94, "rev-vdW-DF2": 2.88, "RPBE": 2.28}, "top_over_the_free_atom_eV": {"r²SCAN+rVV10": -0.49, "HSE06+rVV10": 0.15, "rev-vdW-DF2": -1.11, "RPBE": -0.06}, "deepest_minimum_over_the_solid_metal_eV": {"r²SCAN+rVV10": 0.86}, "top_over_the_solid_metal_eV": {"r²SCAN+rVV10": 3.26}, "deepest_minimum_over_an_adatom_on_the_perfect_sheet_eV": {"r²SCAN+rVV10": -1.85, "HSE06+rVV10": -2.11, "rev-vdW-DF2": -1.8, "RPBE": -1.74}, "top_over_an_adatom_on_the_perfect_sheet_eV": {"r²SCAN+rVV10": 0.55, "HSE06+rVV10": 0.98, "rev-vdW-DF2": -0.03, "RPBE": 0.48}}, "agreement": {"barrier_from_above": "The 4 functionals span 1.32 eV (55% of r²SCAN+rVV10's value), and agree on the sign.", "binding_energy": "The 4 functionals span 0.66 eV (23% of r²SCAN+rVV10's value), and agree on the sign.", "top_over_the_free_atom": "The 4 functionals span 1.26 eV (257% of r²SCAN+rVV10's value), and differ in sign."}, "rates": {"about": "log₁₀ of the passages a second of an atom at the upper landing, by Arrhenius's law with an assumed, and not calculated, attempt frequency of 10¹³ per second. It leaves out getting away on the far side, and the atom's leaving by easier ways.", "at_100_C": {"r²SCAN+rVV10": -19.4, "HSE06+rVV10": -28.7, "rev-vdW-DF2": -10.9, "RPBE": -16.8, "spread_in_decades": 17.8}, "at_400_C": {"r²SCAN+rVV10": -5.0, "HSE06+rVV10": -10.1, "rev-vdW-DF2": -0.3, "RPBE": -3.5, "spread_in_decades": 9.9}}, "landing_from_above": {"height_A": 2.09, "nearest_neighbours_A": {"S": [2.58], "W": [2.65, 2.82, 2.84]}, "guest_hirshfeld_moment_muB": 4.08, "guest_bader_charge_e": 0.75, "largest_move_of_a_sheet_atom_A": 0.24, "cell_moment_muB": {"r²SCAN+rVV10": 4.0, "HSE06+rVV10": 4.0, "rev-vdW-DF2": 4.0, "RPBE": 4.0}, "highest_filled_and_lowest_empty_level_from_the_upper_vacuum_eV": {"r²SCAN+rVV10": [-5.45, -4.61], "HSE06+rVV10": [-5.71, -4.46]}}, "top_of_the_path": {"height_A": -0.62, "nearest_neighbours_A": {"W": [2.24, 2.26, 2.65, 2.68], "S": [2.48, 2.53]}, "guest_hirshfeld_moment_muB": 1.71, "guest_bader_charge_e": 0.44, "sheet_bonds_opened": ["W–W from 2.84 to 3.37 Å"], "largest_move_of_a_sheet_atom_A": 0.94, "cell_moment_muB": {"r²SCAN+rVV10": 2.0, "HSE06+rVV10": 2.0, "rev-vdW-DF2": 2.0, "RPBE": 2.0}, "highest_filled_and_lowest_empty_level_from_the_upper_vacuum_eV": {"r²SCAN+rVV10": [-5.75, -5.22], "HSE06+rVV10": [-6.0, -5.06]}, "energy_of_bending_the_sheet_alone_eV": 2.8}, "path": {"about": "From above to below, in r²SCAN+rVV10, without the finer mesh. Energies count from the landing from above, and the images' include the smearing's entropy.", "steps": [{"minimum_eV": 0.0, "height_A": 2.09, "nearest_neighbours_A": {"S": [2.58], "W": [2.65, 2.82, 2.84]}}, {"hop": "climbed", "top_eV": 2.38, "images_height_A": [2.09, 1.79, 1.19, 0.49, 0.07, -0.21, -0.62, -1.77, -2.09], "images_eV": [0.0, 0.37, 1.65, 2.34, 2.21, 2.21, 2.43, 0.46, 0.0], "images_cell_moment_muB": [4.0, 4.0, 2.0, 0.0, 0.0, 0.0, 0.0, 4.0, 4.0]}, {"minimum_eV": 0.0, "height_A": -2.09, "nearest_neighbours_A": {"S": [2.58], "W": [2.65, 2.82, 2.84]}}], "crosses_this_far_from_the_axis_A": 1.8, "higher_paths_tops_eV": [2.47, 2.59]}, "structures": {"about": "Cartesian positions in Å, from r²SCAN+rVV10, of the guest and of 24 of the sheet's atoms about its way.", "cell": [[14.265, 8.236, 0.0], [-14.265, 8.236, 0.0], [0.0, 0.0, 17.0]], "empty": ["W 3.91 -3.17 0.00", "W 2.15 -0.56 0.00", "S 3.81 -1.35 1.55", "S 3.81 -1.35 -1.55", "S -3.83 1.38 1.56", "S -3.83 1.38 -1.56", "W -0.69 -0.40 0.00", "W -2.21 2.18 0.00", "W 0.59 2.14 0.00", "S 2.17 1.25 1.56", "S 2.17 1.25 -1.56", "S 0.74 3.97 1.55", "S 0.74 3.97 -1.55", "W -2.27 -3.11 0.00", "S -0.72 -4.00 1.56", "S -0.72 -4.00 -1.56", "W 0.79 -3.00 0.00", "S 2.30 -4.03 1.55", "S 2.30 -4.03 -1.55", "S -3.90 -4.06 1.55", "S -3.90 -4.06 -1.55", "W -3.83 -0.41 0.00", "S -2.14 -1.23 1.59", "S -2.14 -1.23 -1.59"], "landing_from_above": ["Cr 0.36 -1.17 2.07", "W 3.94 -3.19 0.00", "W 2.20 -0.59 0.02", "S 3.86 -1.37 1.57", "S 3.84 -1.36 -1.55", "S -3.85 1.39 1.54", "S -3.86 1.39 -1.58", "W -0.80 -0.21 -0.11", "W -2.23 2.19 -0.03", "W 0.61 2.15 0.03", "S 2.19 1.24 1.59", "S 2.17 1.25 -1.53", "S 0.74 3.99 1.58", "S 0.75 3.97 -1.53", "W -2.29 -3.11 -0.01", "S -0.71 -3.98 1.55", "S -0.72 -4.01 -1.57", "W 0.85 -3.03 -0.02", "S 2.34 -4.05 1.55", "S 2.35 -4.05 -1.57", "S -3.90 -4.06 1.55", "S -3.91 -4.07 -1.55", "W -3.88 -0.42 -0.02", "S -2.16 -1.21 1.54", "S -2.24 -1.28 -1.62"], "top_of_the_path": ["Cr -0.16 -1.70 -0.73", "W 3.96 -3.24 0.05", "W 2.16 -0.63 -0.03", "S 3.79 -1.38 1.56", "S 3.81 -1.41 -1.54", "S -3.89 1.39 1.54", "S -3.93 1.45 -1.59", "W -1.03 0.36 -0.44", "W -2.37 2.39 -0.01", "W 0.64 2.29 -0.02", "S 2.16 1.23 1.52", "S 2.19 1.26 -1.54", "S 0.73 4.05 1.59", "S 0.75 4.06 -1.57", "W -2.33 -3.15 -0.08", "S -0.76 -4.07 1.56", "S -0.64 -4.02 -1.60", "W 1.03 -3.42 0.08", "S 2.51 -4.22 1.72", "S 2.48 -4.25 -1.55", "S -3.88 -4.05 1.54", "S -3.93 -4.10 -1.60", "W -3.90 -0.41 -0.08", "S -2.00 -1.12 1.25", "S -2.34 -1.23 -1.82"]}, "run_times": ["relaxation with r²SCAN+rVV10 in our DFT code (3 atoms): 5 s on 8 vCPUs (AMD EPYC).", "starting structures, relaxed by the learned potential PET-MAD-S 1.6 (77 atoms): 58 s on 4 vCPUs (AMD EPYC).", "r²SCAN+rVV10 relaxations in our DFT code, with searches for lower electronic states, 27 runs (77 to 78 atoms): 67 to 1,583 s each on 16 vCPUs (AMD EPYC, AMD EPYC 9755, Intel Xeon).", "a search for resting places and paths, by the learned potential PET-MAD-S 1.6 (78 atoms): 963 s on 8 vCPUs (Intel Xeon).", "r²SCAN+rVV10 climbing elastic band in our DFT code, with a search for lower electronic states at its top, 3 runs (78 atoms): 1,667 to 3,512 s each on 16 vCPUs (AMD EPYC, Intel Xeon).", "single points in our DFT code, with searches for lower electronic states, by r²SCAN+rVV10, rev-vdW-DF2, RPBE, 4 runs (1 to 78 atoms): 35 to 1,262 s each on 16 vCPUs (AMD EPYC, AMD EPYC 9755, Intel Xeon 6975P-C).", "HSE06+rVV10 single point in our DFT code, started from r²SCAN+rVV10's, with searches for lower electronic states, 2 runs (78 atoms): 29 to 40 s each on one H100.", "single points in our DFT code, with searches for lower electronic states, by r²SCAN+rVV10 (77 atoms): 403 s on 16 vCPUs (Intel Xeon 6975P-C).", "HSE06+rVV10 single point in our DFT code, started from r²SCAN+rVV10's, with searches for lower electronic states, 2 runs (1 to 77 atoms): 17 to 36 s each on one H200.", "r²SCAN+rVV10 relaxation of the solid metal in our DFT code (2 atoms): 10 s on 8 vCPUs (AMD EPYC)."]}